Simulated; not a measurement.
{"formula": "Pr2NCl3", "space_group": "Ibam", "property": "Bader charges", "method": {"name": "r²SCAN, with Bader's analysis of the density", "program": "our DFT code", "known_error": "In our tests on ten compounds of lanthanides with 4f in the core, our DFT code's charge on the lanthanide was 0.03 to 0.08 e higher than VASP's, and no other element's differed by more."}, "notes": ["A Bader charge is not an oxidation state: in a salt it's usually smaller, and in an alloy it also counts how the atoms share the space.", "Our own script averages the atoms' charges, and gives any maximum of the density on a bond between two like atoms of a non-metal or metalloid to those atoms.", "The remaining notes are on the crystal's structure and ground state.", "Pr is calculated as trivalent, with its 4f electrons held in the core, so their moment and levels are left out. Its PAW file is pslibrary's, regenerated with an added f projector that was set by agreement with VASP.", "The gap in r²SCAN is usually too narrow, but the 4f levels that are left out, above all Pr's and Tb's, can really lie inside a wide gap, and make the real one narrower still."], "values": {"mean_charges_e": {"Pr": 2.05, "N": -1.71, "Cl": -0.79}, "mean_basin_volumes_Å3": {"Pr": 19.9, "N": 15.7, "Cl": 30.0}}, "structure": {"cell": {"a": 6.882, "b": 13.656, "c": 6.196}, "sites": [["Pr", "8j", 0.1769, 0.0933, 0], ["N", "4a", 0, 0, 0.25], ["Cl", "4b", 0.5, 0, 0.25], ["Cl", "8j", 0.1805, 0.7987, 0]], "relaxed_in": "r²SCAN", "starting_structure": "a calculated one from the Materials Project"}, "ground_state": {"method": "r²SCAN", "program": "our DFT code", "energy_above_hull_meV_per_atom": 0, "magnetic_order_without_4f_moments": "none"}, "run_times": {"this_property": ["Our DFT code, r²SCAN single point with Bader charges (12 atoms, 128 k-points): 22 s on 4 vCPUs (AMD EPYC)."]}}